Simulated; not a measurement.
{"material": "Pb(001) on TiO₂(100) (rutile structure)", "family": "metal films on oxides and halides", "design": {"metal": "Pb(001)", "substrate": "TiO2(100)"}, "interface": "Pb(001) on TiO₂(100) (rutile structure)", "metal_structure": "fcc", "model": "A clean film on a clean face, at 0 K. It is strained to a common cell with at least six of its atoms to a layer, and never to a smaller one or a multiple of that, even where the two lattices match, so it usually meets the face at many different sites. The work of adhesion is the work to part them, or twice the metal's surface energy if that is less. The contact angle follows from it by the Young–Dupré equation.", "method": "r²SCAN+rVV10 with PAW, in the DFT code. The film was then moved to a slab of eight layers, relaxed beforehand in the face's smallest cell. The work to part, the DFT structure and the distances are on those eight layers, and the ceramic's surface energy is on four. Each material's crystal, the ceramic's surface energy, the metal's and an insulator's band edges were calculated once beforehand, and aren't among this design's timed runs. The crystals and edges are from the DFT code, and a surface energy whose method isn't given above is from the DFT code.", "check_against_measurements": {"summary": "The work of adhesion was compared with published wetting, mostly read at second hand (Harding 1970, Ogino 1973, Li 1992, Gladkikh 2015, and others). Nearly all is of liquid drops, whose works were divided by 0.78, the median ratio of the liquids' measured tensions to the calculated surface energies. On 46 pairs, changes were 0.73 J/m² off, against 0.84 for predicting none, but changes of substrate alone were no better than predicting none, and Fe, Co and Ni on silica came out about 1 J/m² too low. So the least change is supported only for a change of metal. A single contact angle, fitted to all pairs, does better, at 0.60. Pairs that reacted in the laboratory were left out, though some are allowed here, such as Ti on MgO. The angle was not scored, and the height and the barrier are unchecked. Three pairs that were found later, on Y₂O₃ and BaTiO₃, were missed by 0.4 to 0.6 J/m², and leave those figures nearly as they are. Only 16 of the listed crystals were compared, so the rest are unchecked, as are films of Sb, Bi and compounds.", "properties": {"work of adhesion": {"bar": "missed, with an error in a change of 0.73 J/m² where at most 0.45 was allowed, and 73% of signs right where 80% were needed", "least_change_taken_as_resolved": "0.8 J/m²"}}, "failed": {"a work of adhesion's change between two substrates": "an error in a change of 0.68 J/m², against a bar of 0.45 and 0.60 for predicting no change"}}, "warnings": ["There is no Hubbard U, and no spin unless the metal is a magnet, so electrons that pass to the oxide's cations are poorly described."], "caution": "Some of these results are doubtful; see the notes after them.", "work_of_adhesion_J_per_m2": 0.46, "work_to_part_J_per_m2": 0.46, "work_to_part_before_sides_relax_J_per_m2": null, "work_to_part_by_PET_MAD_J_per_m2": null, "given_back_as_sides_relax_J_per_m2": null, "contact_angle_degrees": 91, "metal_surface_energy_J_per_m2": 0.47, "ceramic_surface_energy_mean_of_both_faces_J_per_m2": 1.16, "first_layer_above_highest_ceramic_atom_angstrom": 2.5, "first_layer_to_nearest_ceramic_atom": {"Pb–O": {"least_angstrom": 2.58, "mean_angstrom": 2.95, "film_atoms": 8, "film_atoms_near_the_least": 5, "near_means_within_angstrom": 0.35}, "Pb–Ti": {"least_angstrom": 3.79, "mean_angstrom": 3.92, "film_atoms": 8, "film_atoms_near_the_least": 8, "near_means_within_angstrom": 0.35}}, "in_the_top_angstrom_of_a_cell_of_the_bare_face": "1 O and 1 Ti", "area_angstrom2": 94.7, "film_principal_strains": [0.0115, -0.0462], "angle_as_laid_between_film_shortest_in_plane_bond_and_face_shortest_repeat_degrees": 9.8, "k_mesh": [4, 2, 1], "electron_barrier_with_HSE06_edges_eV": null, "ceramic_HSE06_gap_on_its_mesh_eV": 3.39, "barrier_range_over_the_middle_atoms_eV": null, "barrier_definition": "The bulk's HSE06 conduction edge, lined up on the electrostatic potential at the slab's middle atoms, less the slab's r²SCAN+rVV10 Fermi level. The range is the span of those atoms' line-ups. That span is between single sites of a thin, relaxed slab, and isn't the mean's error. In 173 test designs the innermost atoms alone moved the mean by at most about 0.25 eV.", "bulk_HSE06_and_r2SCAN_edges_seconds_on_16_CPUs": 7, "structure_relaxed_by_PET_MAD": {"cell_angstrom": [[-4.583, -5.904, 0.0], [9.167, -8.855, 0.0], [0.0, 0.0, 30.407]], "elements": ["O", "O", "O", "O", "O", "O", "O", "Ti", "Ti", "Ti", "Ti", "Ti", "Ti", "Ti", "O", "O", "O", "O", "O", "O", "O", "O", "O", "O", "O", "O", "O", "O", "Ti", "Ti", "Ti", "Ti", "Ti", "Ti", "Ti", "O", "O", "O", "O", "O", "O", "O", "O", "O", "O", "O", "O", "O", "O", "Ti", "Ti", "Ti", "Ti", "Ti", "Ti", "Ti", "O", "O", "O", "O", "O", "O", "O", "O", "O", "O", "O", "O", "O", "O", "Ti", "Ti", "Ti", "Ti", "Ti", "Ti", "Ti", "O", "O", "O", "O", "O", "O", "O", "Pb", "Pb", "Pb", "Pb", "Pb", "Pb", "Pb", "Pb", "Pb", "Pb", "Pb", "Pb", "Pb", "Pb", "Pb", "Pb", "Pb", "Pb", "Pb", "Pb", "Pb", "Pb", "Pb", "Pb", "Pb", "Pb", "Pb", "Pb", "Pb", "Pb", "Pb", "Pb"], "positions_angstrom": [[1.616, -11.807, 5.5], [1.616, -8.856, 5.5], [1.616, -2.952, 5.5], [1.616, -5.904, 5.5], [-2.968, -5.904, 5.5], [6.199, -11.807, 5.5], [6.199, -8.856, 5.5], [2.113, -10.331, 6.474], [2.113, -7.379, 6.474], [-2.47, -7.379, 6.474], [2.113, -4.427, 6.474], [-2.47, -4.427, 6.474], [6.697, -10.331, 6.474], [6.697, -7.379, 6.474], [3.302, -11.808, 7.274], [3.302, -8.856, 7.274], [-1.281, -8.856, 7.274], [3.302, -5.904, 7.274], [-1.281, -5.904, 7.274], [-1.281, -2.952, 7.274], [7.886, -8.856, 7.274], [0.923, -10.331, 7.854], [0.923, -7.38, 7.854], [0.923, -1.476, 7.854], [0.923, -4.428, 7.854], [5.506, -13.283, 7.854], [5.506, -10.331, 7.854], [5.506, -7.38, 7.854], [4.449, -11.806, 8.718], [4.449, -8.855, 8.718], [-0.134, -8.855, 8.718], [4.449, -5.903, 8.718], [-0.134, -5.903, 8.718], [-0.134, -2.951, 8.718], [9.032, -8.855, 8.718], [3.686, -10.331, 9.639], [3.686, -7.38, 9.639], [-0.897, -7.38, 9.639], [3.686, -4.428, 9.639], [-0.897, -4.428, 9.639], [-0.897, -1.476, 9.639], [3.686, -13.283, 9.639], [5.986, -5.907, 10.209], [1.404, -8.857, 10.209], [1.401, -2.95, 10.216], [1.403, -5.903, 10.211], [-3.184, -5.903, 10.216], [5.983, -11.808, 10.214], [5.984, -8.858, 10.212], [2.202, -10.332, 11.055], [2.199, -7.376, 11.058], [-2.387, -7.372, 11.07], [2.196, -4.421, 11.064], [-2.384, -4.423, 11.069], [6.787, -10.331, 11.064], [6.787, -7.382, 11.058], [3.269, -11.809, 11.966], [3.27, -8.857, 11.969], [-1.317, -8.855, 11.976], [3.269, -5.904, 11.973], [-1.319, -5.903, 11.976], [-1.317, -2.952, 11.97], [7.852, -8.856, 11.966], [1.077, -10.334, 12.561], [1.075, -7.384, 12.56], [1.072, -1.478, 12.575], [1.072, -4.433, 12.566], [5.655, -13.282, 12.574], [5.658, -10.33, 12.57], [5.661, -7.379, 12.567], [4.471, -11.821, 13.309], [4.481, -8.866, 13.299], [-0.101, -8.847, 13.303], [4.486, -5.904, 13.296], [-0.113, -5.895, 13.319], [-0.119, -2.949, 13.322], [9.047, -8.861, 13.32], [3.991, -10.33, 14.367], [4.013, -7.382, 14.373], [-0.568, -7.384, 14.372], [4.021, -4.432, 14.375], [-0.588, -4.428, 14.367], [-0.608, -1.472, 14.361], [3.977, -13.279, 14.365], [5.525, -18.281, 17.216], [6.116, -14.93, 17.173], [2.101, -17.487, 17.137], [8.378, -22.273, 17.031], [8.925, -19.014, 17.073], [4.926, -21.621, 17.17], [11.854, -22.99, 17.066], [7.836, -25.552, 17.032], [3.501, -19.529, 19.582], [4.065, -16.189, 19.55], [4.635, -12.87, 19.527], [6.388, -23.621, 19.588], [6.959, -20.301, 19.607], [7.527, -16.966, 19.602], [9.814, -24.322, 19.528], [10.401, -21.024, 19.548], [5.509, -18.228, 22.43], [6.082, -14.907, 22.43], [2.071, -17.49, 22.43], [8.373, -22.287, 22.43], [8.946, -18.966, 22.43], [4.936, -21.549, 22.43], [11.811, -23.025, 22.43], [7.8, -25.607, 22.43], [3.503, -19.519, 24.907], [4.076, -16.198, 24.907], [4.649, -12.878, 24.907], [6.368, -23.578, 24.907], [6.941, -20.257, 24.907], [7.514, -16.936, 24.907], [9.805, -24.316, 24.907], [10.378, -20.995, 24.907]]}, "structure_relaxed_by_DFT": {"cell_angstrom": [[-4.583, -5.904, 0.0], [9.167, -8.855, 0.0], [0.0, 0.0, 39.34]], "elements": ["O", "O", "O", "O", "O", "O", "O", "Ti", "Ti", "Ti", "Ti", "Ti", "Ti", "Ti", "O", "O", "O", "O", "O", "O", "O", "O", "O", "O", "O", "O", "O", "O", "Ti", "Ti", "Ti", "Ti", "Ti", "Ti", "Ti", "O", "O", "O", "O", "O", "O", "O", "O", "O", "O", "O", "O", "O", "O", "Ti", "Ti", "Ti", "Ti", "Ti", "Ti", "Ti", "O", "O", "O", "O", "O", "O", "O", "O", "O", "O", "O", "O", "O", "O", "Ti", "Ti", "Ti", "Ti", "Ti", "Ti", "Ti", "O", "O", "O", "O", "O", "O", "O", "O", "O", "O", "O", "O", "O", "O", "Ti", "Ti", "Ti", "Ti", "Ti", "Ti", "Ti", "O", "O", "O", "O", "O", "O", "O", "O", "O", "O", "O", "O", "O", "O", "Ti", "Ti", "Ti", "Ti", "Ti", "Ti", "Ti", "O", "O", "O", "O", "O", "O", "O", "O", "O", "O", "O", "O", "O", "O", "Ti", "Ti", "Ti", "Ti", "Ti", "Ti", "Ti", "O", "O", "O", "O", "O", "O", "O", "O", "O", "O", "O", "O", "O", "O", "Ti", "Ti", "Ti", "Ti", "Ti", "Ti", "Ti", "O", "O", "O", "O", "O", "O", "O", "Pb", "Pb", "Pb", "Pb", "Pb", "Pb", "Pb", "Pb", "Pb", "Pb", "Pb", "Pb", "Pb", "Pb", "Pb", "Pb", "Pb", "Pb", "Pb", "Pb", "Pb", "Pb", "Pb", "Pb", "Pb", "Pb", "Pb", "Pb", "Pb", "Pb", "Pb", "Pb"], "positions_angstrom": [[1.709, -11.768, 5.697], [1.709, -8.816, 5.696], [-2.875, -8.816, 5.697], [1.709, -5.864, 5.696], [-2.875, -5.864, 5.697], [-2.875, -2.912, 5.697], [-2.875, 0.039, 5.697], [2.209, -10.292, 6.674], [2.209, -7.34, 6.674], [-2.375, -7.34, 6.674], [2.209, -4.388, 6.674], [-2.375, -4.388, 6.674], [-2.375, -1.436, 6.674], [-2.375, 1.515, 6.674], [3.403, -11.768, 7.457], [3.403, -8.816, 7.457], [-1.18, -8.816, 7.457], [3.403, -5.864, 7.457], [-1.181, -5.864, 7.457], [-1.181, -2.913, 7.457], [-1.181, 0.039, 7.457], [0.963, -10.294, 17.258], [0.963, -7.344, 17.26], [-3.617, -7.345, 17.258], [0.964, -4.392, 17.259], [-3.616, -4.392, 17.256], [-3.617, -1.439, 17.255], [-3.619, 1.513, 17.256], [4.586, -11.77, 18.084], [4.583, -8.816, 18.088], [-0.01, -8.819, 18.095], [4.578, -5.865, 18.092], [-0.009, -5.87, 18.093], [-0.005, -2.919, 18.089], [-0.0, 0.035, 18.085], [3.752, -10.295, 19.037], [3.749, -7.344, 19.04], [-0.84, -7.344, 19.042], [3.746, -4.392, 19.042], [-0.839, -4.393, 19.039], [-0.836, -1.44, 19.036], [-0.833, 1.512, 19.034], [1.458, -11.773, 19.572], [1.457, -8.821, 19.575], [-3.134, -8.821, 19.582], [1.452, -5.869, 19.579], [-3.135, -5.868, 19.581], [-3.131, -2.917, 19.577], [-3.127, 0.035, 19.573], [2.308, -10.3, 20.401], [2.299, -7.346, 20.41], [-2.296, -7.342, 20.421], [2.289, -4.391, 20.418], [-2.288, -4.392, 20.415], [-2.278, -1.442, 20.407], [-2.273, 1.507, 20.4], [3.335, -11.773, 21.333], [3.334, -8.822, 21.336], [-1.258, -8.82, 21.336], [3.33, -5.869, 21.336], [-1.258, -5.87, 21.334], [-1.254, -2.918, 21.331], [-1.25, 0.034, 21.33], [1.139, -10.298, 21.906], [1.136, -7.348, 21.913], [-3.452, -7.347, 21.928], [1.132, -4.397, 21.923], [-3.448, -4.392, 21.925], [-3.445, -1.44, 21.915], [-3.443, 1.51, 21.907], [4.566, -11.787, 22.658], [4.577, -8.829, 22.645], [-0.017, -8.813, 22.646], [4.577, -5.868, 22.639], [-0.032, -5.86, 22.663], [-0.04, -2.916, 22.674], [-0.032, 0.026, 22.672], [4.077, -10.299, 23.721], [4.093, -7.347, 23.717], [-0.509, -7.35, 23.714], [4.092, -4.397, 23.714], [-0.542, -4.396, 23.707], [-0.554, -1.441, 23.706], [-0.54, 1.51, 23.712], [0.952, -10.294, 12.649], [0.953, -7.342, 12.649], [-3.63, -7.342, 12.648], [0.953, -4.39, 12.648], [-3.631, -4.389, 12.648], [-3.631, -1.438, 12.649], [-3.631, 1.514, 12.649], [4.578, -11.767, 13.515], [4.577, -8.816, 13.516], [-0.004, -8.818, 13.515], [4.577, -5.866, 13.517], [-0.003, -5.866, 13.513], [-0.003, -2.914, 13.513], [-0.003, 0.04, 13.513], [3.718, -10.294, 14.433], [3.717, -7.342, 14.433], [-0.865, -7.342, 14.432], [3.718, -4.39, 14.433], [-0.864, -4.39, 14.432], [-0.864, -1.438, 14.431], [-0.864, 1.514, 14.432], [1.427, -11.77, 14.952], [1.427, -8.818, 14.953], [-3.156, -8.819, 14.952], [1.426, -5.867, 14.953], [-3.156, -5.867, 14.951], [-3.155, -2.915, 14.951], [-3.155, 0.038, 14.951], [2.298, -10.293, 15.819], [2.297, -7.342, 15.821], [-2.282, -7.343, 15.815], [2.298, -4.391, 15.819], [-2.28, -4.39, 15.812], [-2.28, -1.437, 15.813], [-2.283, 1.515, 15.816], [3.248, -11.77, 16.732], [3.247, -8.818, 16.734], [-1.337, -8.819, 16.734], [3.246, -5.867, 16.735], [-1.336, -5.868, 16.733], [-1.335, -2.915, 16.732], [-1.334, 0.037, 16.731], [1.016, -10.292, 8.057], [1.016, -7.34, 8.056], [-3.568, -7.34, 8.057], [1.016, -4.389, 8.057], [-3.568, -4.389, 8.057], [-3.568, -1.437, 8.057], [-3.567, 1.515, 8.057], [4.547, -11.768, 8.914], [4.547, -8.817, 8.914], [-0.035, -8.816, 8.913], [4.548, -5.865, 8.914], [-0.036, -5.864, 8.914], [-0.036, -2.912, 8.914], [-0.036, 0.039, 8.914], [3.727, -10.292, 9.805], [3.727, -7.341, 9.805], [-0.856, -7.341, 9.805], [3.727, -4.389, 9.805], [-0.856, -4.389, 9.805], [-0.856, -1.437, 9.805], [-0.856, 1.515, 9.806], [1.444, -11.769, 10.351], [1.444, -8.817, 10.351], [-3.139, -8.817, 10.351], [1.444, -5.865, 10.351], [-3.139, -5.865, 10.351], [-3.139, -2.913, 10.351], [-3.139, 0.039, 10.351], [2.277, -10.292, 11.244], [2.278, -7.341, 11.243], [-2.305, -7.341, 11.242], [2.279, -4.389, 11.242], [-2.306, -4.389, 11.243], [-2.306, -1.437, 11.244], [-2.307, 1.515, 11.244], [3.251, -11.769, 12.126], [3.251, -8.817, 12.126], [-1.332, -8.817, 12.126], [3.251, -5.865, 12.126], [-1.332, -5.865, 12.126], [-1.332, -2.913, 12.126], [-1.332, 0.038, 12.126], [5.6, -18.25, 26.269], [6.166, -14.893, 26.181], [2.117, -17.444, 26.129], [8.328, -22.244, 26.274], [8.949, -18.974, 26.324], [4.982, -21.585, 26.317], [11.788, -22.944, 26.128], [7.74, -25.522, 26.173], [3.498, -19.453, 28.584], [4.073, -16.149, 28.513], [4.648, -12.865, 28.513], [6.383, -23.59, 28.794], [6.942, -20.23, 28.778], [7.509, -16.876, 28.692], [9.817, -24.344, 28.603], [10.4, -21.032, 28.725], [5.526, -18.235, 31.358], [6.099, -14.914, 31.358], [2.089, -17.497, 31.358], [8.391, -22.294, 31.358], [8.964, -18.973, 31.358], [4.953, -21.556, 31.358], [11.828, -23.032, 31.358], [7.818, -25.614, 31.358], [3.521, -19.526, 33.835], [4.094, -16.206, 33.835], [4.667, -12.885, 33.835], [6.386, -23.585, 33.835], [6.959, -20.264, 33.835], [7.532, -16.944, 33.835], [9.823, -24.323, 33.835], [10.396, -21.002, 33.835]]}, "notes_on_the_results": {"warnings": ["The energies of rutile's (100) slabs converge slowly with their thickness, and no thicker one was tried under this film."], "why_null": "work_to_part_before_sides_relax_J_per_m2, work_to_part_by_PET_MAD_J_per_m2 and given_back_as_sides_relax_J_per_m2 weren't calculated for the slabs that give the work to part. Values of electron_barrier_with_HSE06_edges_eV and barrier_range_over_the_middle_atoms_eV that aren't known to be sound are left out."}, "run_times": ["search of a film's placings with PET-MAD (116 atoms): 73 s on 16 vCPUs (AMD EPYC).", "r²SCAN+rVV10 relaxation of a slab, 5 runs (32 to 116 atoms): 60 to 423 s each on 16 vCPUs (AMD EPYC, Intel Xeon).", "r²SCAN+rVV10 relaxation of a joined cell (200 atoms): 326 s on 32 vCPUs (AMD EPYC).", "r²SCAN+rVV10 relaxation of a bare slab, 2 runs (168 atoms): 109 to 644 s each on 16 vCPUs (AMD EPYC).", "r²SCAN+rVV10 relaxation of a bare film in the DFT code, 2 runs (32 atoms): 85 to 118 s each on 16 vCPUs (Intel Xeon)."]}